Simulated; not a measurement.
{"formula": "Cu6SnWSe8", "space_group": "F-43m", "property": "surface energy and band edges", "of": {"face": "(3 3 1)", "terminations": ["2 Cu (out of Cu3Sn), with Se at 0.18 Å, Se (out of 3 Se) at 0.33 Å, Cu (out of 3 Cu) at 1.28 Å, half a plane of Se at 1.60 Å and W at 1.92 Å beneath it as cut", "half a plane of Se, with 2 Cu (out of 3 Cu) at 0.37 Å, 2 Se (out of 3 Se) at 1.30 Å, CuSn (out of Cu3Sn) at 1.64 Å and W at 2.29 Å beneath it as cut"]}, "method": {"name": "r²SCAN on a slab", "program": "dft"}, "notes": ["The cut isn't flat, but goes round some atoms.", "The cut breaks 6.5 Cu–Se (2.43 Å) bonds per nm², for the two new faces together.", "The slab's two sides differ, so its energy and stress are their means, and any pair of numbers is in the order of the terminations.", "The slab is bare and stoichiometric. A learned potential (PET-OMat) chose its cut.", "The values leave out spin–orbit coupling.", "The remaining notes are on the crystal's structure and ground state.", "r²SCAN puts Cu's and Ag's filled d levels too high, so such a compound's gap is typically 0.6 to 1.1 eV too narrow, and can close."], "caution": "Some of these results are doubtful; see the notes after them.", "values": {"mean_surface_energy_J_per_m2": null, "ionisation_energy_eV": null, "electron_affinity_eV": null}, "structure": {"cell": {"a": 11.293}, "sites": [["Cu", "24f", 0.2468, 0, 0], ["Sn", "4c", 0.25, 0.25, 0.25], ["W", "4a", 0, 0, 0], ["Se", "16e", 0.3816, 0.3816, 0.3816], ["Se", "16e", 0.8775, 0.8775, 0.8775]], "relaxed_in": "r²SCAN", "starting_structure": "a calculated one from the Open Quantum Materials Database", "slab": {"atoms": 96, "thickness_A": 15.5, "surface_cell": {"a": 7.99, "b": 17.86, "gamma": 77.1}}}, "ground_state": {"method": "r²SCAN", "program": "dft", "energy_above_hull_meV_per_atom": 0, "magnetic_order": "none"}, "notes_on_the_results": {"notes": ["As cut, the slab seems to have an electric field inside, from a polar cut or from charge that passes between its sides, and it wasn't relaxed. Another termination of this face needn't have one. Such a field tilts a slab's levels, and makes its energy depend on its thickness. So its figures are unreliable, and none is given as a value.", "The remaining notes are on the crystal's structure and ground state.", "The ground state's band edges weren't searched for again with spin–orbit coupling, so its gap with that may be too wide."], "on_the_method": {"known_error": "None applies, since it gives no value."}}, "run_times": {"this_property": ["The learned potential PET-OMat, first guess at the structure, which DFT may not use (16 atoms): 11 s on 4 vCPUs (AMD EPYC).", "The learned potential PET-OMat, screening and relaxations of candidate slabs, 5 runs (at most 128 atoms): from 88 s (1 face) to 4.2 min (7 faces) on 16 vCPUs, summing to 12 min.", "r²SCAN relaxation in a fixed cell, 5 runs (cell with vacuum): from 34 s (48 atoms, 6 k-points, 6 steps) to 5.2 min (64 atoms, 15 k-points, 5 steps) on 16 vCPUs, summing to 17 min.", "r²SCAN single point, 21 runs: from 14 s (16 atoms, 104 k-points) to 14 min (96 atoms, 28 k-points, cell with vacuum) on 16 vCPUs, summing to 77 min.", "r²SCAN single point, 4 runs (16 atoms): from 52 s (96 k-points) to 4.5 min (490 k-points) on 4 vCPUs (Intel Xeon), summing to 9.2 min.", "r²SCAN single point with band energies (80 atoms, 12 k-points, bands at 14 k-points, cell with vacuum): 2.1 min on 16 vCPUs (AMD EPYC).", "r²SCAN single point with band energies (16 atoms, 4×4×4 k-mesh, bands at 1 k-point): 17 s on 4 vCPUs (Intel Xeon).", "HSE06 single point (16 atoms, 4×4×4 k-mesh): 47 s on 16 vCPUs (AMD EPYC).", "HSE06 single point, 2 runs (6 k-points, cell with vacuum): 7.3 min (48 atoms) and 20 min (64 atoms) on 16 vCPUs (Intel Xeon).", "Together these used 37 vCPU-hours.", "These runs were for 6 cuts of its faces together."]}}